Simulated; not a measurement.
{"material": "amorphous SiO₂/largely crystalline HfO₂ with an oxide layer of 50% Ga and 50% Sc", "family": "dipole layers between amorphous silica and largely crystalline hafnia", "design": {"dopant": "Ga", "codopant": "Sc", "share": 50}, "added_cations_1e14_per_cm2": {"Ga": 3.63, "Sc": 3.63}, "method": "Learned potentials made this structure. NEP89 quenched the two films, and PET-MAD relaxed them, and then, with every mass set to 25 u, melted the middle of the stack at 5000 K, held it at 3200 K for 4.5 ps, cooled it to 1400 K in 9 ps and then to 100 K, and relaxed it. r²SCAN at 500 eV (PAW, Γ point, dipole correction) then relaxed it for up to 12 steps, towards 0.12 eV/Å. Atoms tagged 0 stayed where the potentials put them, and those tagged 2 moved as one body. The undoped stacks' and crystalline oxides' values were calculated beforehand in the DFT code, with the same PAW files. A threshold shift is the vacuum step of a blank, which is the same stack with a layer of HfO₂, less this stack's.", "check_against_measurements": "This method missed its check: for six elements, differences between mean shifts were 0.32 V off, where 0.25 was allowed and predicting no change gives 0.44. That supports a large change's direction, and not its size. The other quantities are unchecked. No measured shift was compared for Ga. Measured with Sc alone, in other stacks: −0.05 V for a whole film of its oxide, with fixed charge taken out (Adachi et al., ECS Transactions 11(4), 157, 2007).", "limits": "There is no silicon channel, gate metal or fixed charge, and the layer was put at the interface by hand. The potentials have no explicit long-range electrostatics. PET-MAD's energies favour large dipoles more than r²SCAN's do, so it probably exaggerates differences between layers. The slab's free faces can set its gap. The melt's height is fixed by an assumed volume for each oxide, which the added thickness mostly repeats.", "note": "This is one small glass. Its step scatters from glass to glass by 0.6 to 1.2 V, depending on the layer, so only the mean of many is a prediction. A state's shares are as the DFT code divides it among the atoms, and another division would give other shares.", "zero_of_the_shifts": "The blank only adds HfO₂ to HfO₂, which should shift nothing, yet its vacuum step lies 0.26 ± 0.05 V from that of the stack with no layer, for an unknown cause. So the zero of these shifts is unsure by about that much, and those from the blank were mostly more negative than the measured ones. This layer's mean shift is negative from the blank and positive from the stack with no layer, so the calculation doesn't show which way it moves a threshold.", "threshold_shift_of_all_cells_V": {"mean": -0.052, "standard_error": 0.061, "cells": 126, "mean_from_the_stack_with_no_layer": 0.207}, "r2SCAN": {"vacuum_step_hafnia_less_silica_eV": -1.191, "slab_gap_eV": 4.105, "highest_filled_state_shares": {"O": 0.95, "Si": 0.01, "Hf": 0.03, "Sc": 0.01, "Ga": 0.0}, "lowest_empty_state_shares": {"O": 0.24, "Si": 0.02, "Hf": 0.03, "Sc": 0.68, "Ga": 0.03}, "threshold_shift_V": -0.586, "largest_force_left_eV_per_angstrom": 0.129, "dopants": {"Ga": {"effective_coordination_number": 4.18, "oxygen_bond_angstrom": 1.872, "share_of_its_oxygens_on_Si": 0.54, "share_of_its_oxygens_on_Hf": 0.46}, "Sc": {"effective_coordination_number": 5.12, "oxygen_bond_angstrom": 2.133, "share_of_its_oxygens_on_Si": 0.29, "share_of_its_oxygens_on_Hf": 0.76}}, "Si_O_Si_bridges": 39, "oxygens_on_one_Si": 18, "O_O_bonds": 0}, "structure_from_the_learned_potentials": {"cell_angstrom": [10.5, 10.5, 29.0], "elements": "O O Si O Si Si Si O O O O Si O O O O O O O Si O Si O Si O Si Si O O Si O Si O O O O O Si O O Si O Si Si O O Si O O O O Si Si O O O Si O Si O O O O O O O O Si O Si Si O O O O O Hf O O Hf Hf Hf O O Hf O O O O O Hf O O Hf Hf Hf Hf O O O O O Hf O Hf O O O Hf O O O O O O O Hf Hf Hf Hf Hf O Hf Hf O O O O O O Hf O O Hf O O O Hf O O Hf O O O Sc O Ga O Ga O O Ga O Sc O O Sc O O Ga O O Sc O", "tags": "10101110010010010110101010010010010000111011101000000100111001110110001011212111111121122221121212111121122121122222111111212111111121111221111111111111111111111111", "positions_angstrom": [[3.698, 1.158, 9.911], [4.858, 1.587, 7.634], [4.962, 6.829, 9.56], [4.294, 5.002, 6.712], [0.626, 3.092, 14.396], [2.657, 1.098, 11.142], [6.129, 5.718, 14.038], [9.667, 4.363, 6.116], [8.791, 8.791, 8.26], [2.638, 2.562, 11.8], [9.619, 6.216, 7.78], [8.195, 3.984, 6.737], [4.066, 5.829, 10.494], [8.882, 0.385, 5.165], [7.023, 5.058, 6.381], [9.269, 5.104, 10.438], [2.601, 3.229, 5.9], [3.081, 10.377, 12.121], [0.898, 9.266, 12.905], [2.325, 1.642, 6.001], [9.675, 5.479, 15.072], [7.65, 1.052, 6.011], [2.648, 7.765, 11.642], [9.894, 7.629, 8.516], [7.869, 8.371, 12.084], [5.708, 5.776, 6.969], [1.197, 8.036, 6.24], [10.356, 6.73, 12.424], [0.794, 8.129, 7.838], [0.125, 5.529, 6.686], [5.717, 7.835, 10.602], [8.999, 10.402, 8.265], [2.305, 1.253, 7.604], [2.688, 5.356, 12.786], [0.942, 1.291, 5.258], [7.701, 0.554, 7.563], [5.988, 5.991, 8.556], [3.509, 1.893, 8.511], [3.23, 8.545, 14.122], [5.24, 2.617, 12.388], [2.75, 6.159, 11.37], [0.524, 9.231, 5.388], [6.246, 8.261, 12.131], [2.538, 8.96, 12.759], [1.577, 1.787, 14.074], [8.339, 3.732, 8.334], [8.57, 6.009, 16.034], [3.242, 3.494, 8.52], [4.696, 9.592, 7.077], [5.389, 7.23, 6.307], [7.774, 2.646, 5.958], [4.857, 0.524, 6.376], [4.173, 8.086, 6.985], [7.529, 3.126, 10.825], [3.883, 7.493, 8.478], [3.593, 0.827, 5.392], [8.719, 3.661, 9.923], [4.838, 4.752, 14.452], [10.406, 6.093, 10.935], [1.544, 5.079, 7.346], [6.196, 0.616, 5.477], [9.978, 2.644, 10.17], [1.337, 10.256, 15.515], [10.057, 7.543, 10.135], [0.556, 6.672, 5.619], [9.253, 0.14, 9.866], [1.412, 5.699, 10.529], [10.387, 0.167, 5.745], [2.803, 8.039, 6.124], [2.924, 4.26, 7.116], [10.184, 1.175, 10.763], [10.269, 0.291, 7.355], [9.785, 0.654, 12.258], [8.45, 1.151, 21.014], [6.051, 4.498, 22.011], [7.648, 1.708, 16.817], [1.777, 6.244, 22.988], [4.974, 6.206, 20.516], [7.207, 4.797, 13.287], [1.714, 6.412, 18.978], [0.824, 5.795, 13.99], [2.93, 1.079, 15.931], [4.097, 1.483, 14.279], [8.437, 7.866, 21.064], [9.462, 0.995, 22.766], [5.688, 0.856, 18.561], [9.319, 10.238, 14.898], [6.05, 0.997, 22.018], [8.248, 2.745, 23.113], [3.106, 7.996, 22.95], [6.939, 6.25, 21.393], [0.435, 0.814, 19.608], [2.5, 2.614, 21.091], [1.777, 9.741, 22.992], [4.03, 7.931, 21.163], [6.94, 2.746, 21.394], [1.565, 2.484, 19.081], [8.246, 6.239, 23.108], [7.512, 6.348, 19.281], [3.789, 9.893, 16.651], [7.837, 9.708, 19.562], [4.546, 6.649, 16.345], [9.464, 4.496, 22.753], [7.02, 6.297, 15.397], [6.057, 2.546, 17.712], [3.102, 0.993, 22.939], [0.025, 2.737, 22.05], [8.017, 4.953, 17.153], [6.94, 9.747, 21.396], [8.466, 4.555, 21.007], [2.515, 6.331, 21.074], [8.245, 9.741, 23.119], [0.024, 6.243, 22.052], [0.024, 9.741, 22.061], [6.049, 7.997, 22.02], [0.737, 4.49, 23.826], [3.922, 4.495, 21.022], [4.005, 1.027, 21.096], [4.731, 9.667, 18.402], [8.852, 4.518, 18.999], [3.576, 3.323, 13.346], [3.254, 8.175, 19.208], [9.462, 7.996, 22.762], [8.965, 8.036, 19.075], [3.104, 4.497, 22.938], [3.05, 0.687, 19.213], [0.966, 7.446, 15.152], [2.507, 9.678, 21.156], [7.21, 1.674, 13.758], [7.401, 2.93, 19.309], [6.184, 6.376, 17.461], [4.996, 9.706, 20.537], [0.736, 0.996, 23.835], [10.438, 8.933, 16.198], [1.493, 8.546, 17.491], [5.785, 7.044, 13.154], [9.737, 9.703, 17.953], [1.776, 2.742, 22.986], [0.735, 7.99, 23.833], [6.02, 8.255, 18.038], [1.481, 9.645, 19.266], [10.271, 5.908, 18.814], [10.118, 3.018, 18.819], [4.939, 2.778, 20.516], [2.904, 7.913, 16.017], [9.877, 2.469, 15.163], [0.378, 0.306, 13.917], [5.34, 4.608, 17.871], [5.536, 0.88, 13.255], [1.21, 0.733, 10.506], [2.51, 4.445, 19.324], [7.003, 3.179, 12.546], [0.385, 8.082, 19.836], [3.721, 4.712, 16.543], [0.201, 4.006, 13.15], [8.904, 7.427, 16.824], [8.948, 0.989, 19.008], [4.344, 2.587, 16.62], [1.922, 4.08, 14.972], [8.396, 1.388, 15.191], [1.817, 2.124, 17.193], [2.303, 6.016, 17.148], [9.638, 8.896, 11.814], [5.696, 9.701, 12.627]]}, "structure_after_r2SCAN": {"cell_angstrom": [10.5, 10.5, 29.0], "elements": "O O Si O Si Si Si O O O O Si O O O O O O O Si O Si O Si O Si Si O O Si O Si O O O O O Si O O Si O Si Si O O Si O O O O Si Si O O O Si O Si O O O O O O O O Si O Si Si O O O O O Hf O O Hf Hf Hf O O Hf O O O O O Hf O O Hf Hf Hf Hf O O O O O Hf O Hf O O O Hf O O O O O O O Hf Hf Hf Hf Hf O Hf Hf O O O O O O Hf O O Hf O O O Hf O O Hf O O O Sc O Ga O Ga O O Ga O Sc O O Sc O O Ga O O Sc O", "tags": "10101110010010010110101010010010010000111011101000000100111001110110001011212111111121122221121212111121122121122222111111212111111121111221111111111111111111111111", "positions_angstrom": [[3.654, 1.151, 9.914], [4.858, 1.587, 7.634], [4.931, 6.812, 9.554], [4.294, 5.002, 6.712], [0.422, 3.073, 14.45], [2.582, 1.071, 11.123], [6.021, 5.721, 13.796], [9.667, 4.363, 6.116], [8.791, 8.791, 8.26], [2.507, 2.522, 11.795], [9.619, 6.216, 7.78], [8.195, 3.984, 6.737], [4.013, 5.843, 10.508], [8.882, 0.385, 5.165], [7.023, 5.058, 6.381], [9.178, 5.097, 10.429], [2.601, 3.229, 5.9], [2.97, 10.334, 12.104], [0.748, 9.255, 12.799], [2.325, 1.642, 6.001], [9.376, 5.467, 14.993], [7.65, 1.052, 6.011], [2.524, 7.751, 11.555], [9.894, 7.629, 8.516], [7.789, 8.423, 12.028], [5.708, 5.776, 6.969], [1.197, 8.036, 6.24], [10.258, 6.691, 12.387], [0.794, 8.129, 7.838], [0.125, 5.529, 6.686], [5.682, 7.883, 10.512], [8.999, 10.402, 8.265], [2.305, 1.253, 7.604], [2.499, 5.336, 12.755], [0.942, 1.291, 5.258], [7.701, 0.554, 7.563], [5.988, 5.991, 8.556], [3.509, 1.893, 8.511], [2.997, 8.433, 14.071], [5.108, 2.605, 12.292], [2.647, 6.137, 11.346], [0.524, 9.231, 5.388], [6.166, 8.319, 12.038], [2.379, 8.913, 12.695], [1.368, 1.776, 14.09], [8.339, 3.732, 8.334], [8.238, 5.945, 15.94], [3.242, 3.494, 8.52], [4.696, 9.592, 7.077], [5.389, 7.23, 6.307], [7.774, 2.646, 5.958], [4.857, 0.524, 6.376], [4.173, 8.086, 6.985], [7.498, 3.035, 10.778], [3.883, 7.493, 8.478], [3.593, 0.827, 5.392], [8.683, 3.639, 9.916], [4.778, 4.726, 14.087], [10.337, 6.065, 10.908], [1.544, 5.079, 7.346], [6.196, 0.616, 5.477], [9.975, 2.658, 10.121], [1.071, 10.181, 15.395], [10.017, 7.528, 10.122], [0.556, 6.672, 5.619], [9.219, 0.14, 9.863], [1.332, 5.671, 10.463], [10.387, 0.167, 5.745], [2.803, 8.039, 6.124], [2.924, 4.26, 7.116], [10.152, 1.2, 10.74], [10.269, 0.291, 7.355], [9.701, 0.721, 12.223], [7.986, 0.968, 20.901], [5.594, 4.332, 21.89], [7.301, 1.625, 16.718], [1.319, 6.078, 22.867], [4.521, 6.052, 20.423], [7.159, 4.859, 13.059], [1.202, 6.296, 18.976], [0.591, 5.753, 13.991], [2.659, 0.999, 15.821], [3.94, 1.449, 14.229], [7.983, 7.717, 20.939], [9.004, 0.829, 22.645], [5.264, 0.718, 18.395], [9.077, 10.256, 14.803], [5.592, 0.831, 21.897], [7.79, 2.579, 22.992], [2.648, 7.83, 22.828], [6.482, 6.084, 21.272], [-0.015, 0.685, 19.516], [2.052, 2.51, 20.964], [1.319, 9.575, 22.87], [3.587, 7.775, 21.052], [6.482, 2.58, 21.272], [1.119, 2.328, 18.968], [7.788, 6.074, 22.987], [7.047, 6.191, 19.162], [3.474, 9.785, 16.532], [7.326, 9.55, 19.43], [4.02, 6.331, 16.31], [9.006, 4.33, 22.632], [6.713, 6.258, 15.264], [5.664, 2.418, 17.589], [2.644, 0.828, 22.818], [-0.433, 2.572, 21.929], [7.629, 4.854, 17.006], [6.482, 9.582, 21.275], [7.997, 4.386, 20.892], [2.066, 6.115, 20.96], [7.787, 9.576, 22.998], [-0.434, 6.077, 21.931], [-0.434, 9.575, 21.94], [5.591, 7.831, 21.899], [0.279, 4.325, 23.705], [3.523, 4.325, 20.926], [3.556, 0.864, 20.99], [4.349, 9.507, 18.29], [8.384, 4.36, 18.875], [3.486, 3.332, 13.311], [2.805, 8.027, 19.115], [9.004, 7.83, 22.641], [8.485, 7.915, 18.933], [2.646, 4.331, 22.817], [2.618, 0.546, 19.117], [0.636, 7.45, 15.09], [2.082, 9.522, 21.058], [7.047, 1.712, 13.696], [6.98, 2.739, 19.207], [5.729, 6.175, 17.291], [4.551, 9.55, 20.418], [0.279, 0.83, 23.714], [10.091, 8.924, 16.111], [1.141, 8.671, 17.372], [5.676, 7.093, 13.008], [9.249, 9.615, 17.843], [1.318, 2.577, 22.865], [0.278, 7.824, 23.712], [5.574, 8.06, 17.856], [1.065, 9.54, 19.192], [9.804, 5.717, 18.806], [9.69, 2.884, 18.696], [4.501, 2.603, 20.407], [2.538, 7.848, 15.957], [9.655, 2.499, 15.234], [0.182, 0.281, 13.838], [4.96, 4.439, 17.92], [5.382, 0.9, 13.182], [1.149, 0.69, 10.459], [2.202, 4.282, 19.04], [6.876, 3.186, 12.461], [-0.072, 7.948, 19.669], [3.054, 4.516, 16.932], [0.01, 3.952, 13.17], [8.585, 7.332, 16.763], [8.499, 0.849, 18.887], [3.946, 2.554, 16.524], [1.641, 4.1, 15.067], [8.191, 1.408, 15.138], [1.496, 2.034, 17.102], [1.718, 6.042, 17.144], [9.545, 8.927, 11.69], [5.599, 9.743, 12.529]]}, "run_times": ["melt and quench of 2 cells with the learned potential PET-MAD, 64 runs (164 atoms): 2,582 to 6,351 s each on 4 vCPUs (AMD EPYC, Intel Xeon).", "r²SCAN relaxation, 127 runs (164 atoms): 113 to 1,102 s each on 16 vCPUs (AMD EPYC, Intel Xeon).", "HSE06 single point, 4 runs (164 atoms): 692 to 893 s each on 16 vCPUs (AMD EPYC, Intel Xeon)."]}